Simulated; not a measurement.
{"film": "amorphous Ga₂O₃", "defect": "an oxygen vacancy", "method": "Plane-wave PAW DFT in VASP 6.6.1, with the potentials In_d, Ga_d_GW, Zn, O and H, at 450 eV, in a periodic amorphous cell of about 72 metal atoms, made self-consistent at the one k-point (¼, ¼, ¼). Each run begins with a rough one in PBEsol, which in a charged cell gives a BRMIX warning, as it starts from neutral atoms. Every run is a single point at a structure that r²SCAN relaxed in our DFT code, in a cell that a learned potential had quenched. A defect's structure is a minimum from a search about one site. It needn't be the lowest there, nor its charge the stable one. The cell has one defect for about 100 O, and a uniform background cancels any charge. Its O are matched to the perfect film's by the least movement, which also names any vacant site, and a distance from the defect is from the nearest of that site and its H. r²SCAN and LAK are meta-GGAs, and HSE06 is a screened hybrid. A shift is a core electron's binding energy, as XPS sees it, less its element's mean in the perfect cell. An initial-state shift has no hole, and is that of the depth of r²SCAN's 1s level, for the metals too. A shift with the hole comes from the cost in total energy of taking an electron from one atom's O 1s, In 3d, Ga 2p or Zn 2p shell and out of the cell, while the valence electrons relax, without spin, and the atoms and the other core electrons are held. That cost less the 1s level's depth is set against its mean over eight O, or two atoms of that metal, drawn at random from the perfect cell, and the difference is added to the initial-state shift. A defect's cell is aligned with the perfect one on the levels of the half of the atoms that lie furthest from the defect. The atoms described are any hydroxyl's O, the nearest metal to any H on metal and, where electrons are trapped, the nearby metal or pair of metals whose spheres gain most s electrons in r²SCAN. Beside an H, those must also match the metals that hold the electrons in our DFT code. If that leaves no O or no metal, the most changed one is added, which is that within 4 Å whose 1s level the defect moves most, up or down. In, Ga and Zn count as bonded to O within 2.65, 2.35 and 2.5 Å, and to H within 2.45, 2.2 and 2.25, and H to O within 1.3.", "film's_making": "The film is modelled by 8 cubic, periodic and stoichiometric cells of 180 atoms, with no surface and no hydrogen of their own. A learned potential cooled each from a melt, at 10 K/ps from 1,900 to 700 K, at no pressure. r²SCAN relaxed the cells to zero pressure, though a cube keeps a shear stress of about 1 GPa, and aged them: it put a vacancy (neutral, and +2) or a proton at each O, or a hydride beside each metal atom, relaxed, undid that and relaxed again, and kept any form that was over 0.04 eV lower with no O–O or metal–metal bond. A wider search can still find lower ones. A sputtered or ALD film isn't made so, and its structure may differ.", "known_errors": "An initial-state shift can have the wrong sign beside a defect: in our first 450 or so defects, r²SCAN's hole added 0.4 to 1.0 eV at a hydroxyl, and took 0.3 to 1.0 eV from a metal with trapped electrons, 0.2 ± 0.1 from a hydride's metal and 0.1 ± 0.2 from an O beside a vacancy. Beside a charged defect that was alone, with no free carriers, the shifts would be roughly 0.2 eV higher for each positive charge and lower for each negative one, which can be 100% of them, and that isn't added. The few drawn atoms leave the zero of the shifts with a hole unsure by about 0.04 eV, or 8% of a shift of 0.5 eV. In five defects' cells, a cutoff of 600 eV or four k-points moved r²SCAN's shifts by at most 0.01 eV, or 2% of their mean size. Between gases, such shifts were within about 5% of those of PySCF with all electrons, though each metal had only two or three gases. No larger cell was tried, and no second code has repeated a film.", "lab_check": "Against hydroxyls' measured O 1s shifts in eight crystalline hydroxides and oxyhydroxides, r²SCAN's were 14% (0.16 eV) off on average, mostly too small, which passes our bar of 25%. LAK's and HSE06's were 12% off. In amorphous InGaZnO₄, ZnGa₂O₄ and ZnAl₂O₄, seven separations of O 1s from a metal's line, less the same in that metal's own oxide, were 92% (0.23 eV) off in r²SCAN, which misses that bar, though the sources themselves scatter by 0.1 to 0.3 eV. The shifts of metal–metal bonds in GaSe and InSe had the right sign and were 33% too small, but are too few for a test. No shift at a vacancy or a hydride was checked.", "series": "XPS shifts: oxygen vacancies in amorphous Ga₂O₃", "cell": {"name": "cell 2, site 103, from a later search", "atoms_with_no_defect": "Ga72 O108", "side_Å": 12.88, "film's_density_g/cm³": 5.26}, "charge": "+2", "metals_about_the_vacant_site_in_the_perfect_film": "Ga4", "atoms_within_4_Å_of_the_defect_or_described_below,_by_their_numbers_in_this_cell,_xyz_in_Å": "the vacant site: 0.00 0.00 0.00; O 100: -0.32 1.60 0.75; Ga 18: 1.39 1.06 0.93; Ga 64: -1.87 0.93 0.05; O 106: 0.49 -1.39 1.79; O 169: -2.03 -0.45 -1.18; O 81: 0.39 -1.85 -1.51; Ga 10: 0.23 -2.47 0.23; O 95: 2.53 -0.13 0.05; Ga 54: -0.71 -0.61 -2.53; O 121: 0.88 0.53 -2.65; O 139: -1.27 2.11 -1.55; O 172: -2.52 -0.24 1.58; Ga 17: 2.45 0.05 -1.84; O 101: -1.57 -2.59 0.69; Ga 53: 0.35 2.90 -1.07; O 140: 1.99 2.45 -0.24; Ga 38: -1.38 -1.61 2.39; O 163: 1.51 1.55 2.73; Ga 12: -2.91 -1.92 -0.39; O 102: -2.88 2.40 0.62", "atoms": [{"line": "O 1s of atom 169", "is": "the most changed O within 4 Å", "neighbours_(and_how_many_O_each_metal_has)": "Ga at 1.85 Å (5 O), Ga at 1.89 Å (4 O), Ga at 1.90 Å (5 O)", "from_the_defect_Å": 2.39, "in_the_perfect_film": "Ga at 1.85 Å (4 O), Ga at 1.95 Å (6 O), Ga at 2.00 Å (6 O)", "moved_from_there_Å": 0.25, "initial-state_shift_in_r²SCAN_eV": 0.34, "of_which_the_change_from_the_perfect_film_eV": 0.74, "shift_with_the_hole_eV": {"r²SCAN": 0.38, "LAK": 0.39, "HSE06": 0.38}}, {"line": "Ga 2p of atom 54", "is": "the most changed metal within 4 Å", "neighbours": "O at 1.90, 1.94, 1.96, 1.96 and 1.98 Å; nearest metal Ga at 2.88 Å", "from_the_defect_Å": 2.7, "in_the_perfect_film": "O at 1.91, 1.93, 1.95, 1.98, 2.01 and 2.25 Å; nearest metal Ga at 2.83 Å", "moved_from_there_Å": 0.82, "initial-state_shift_in_r²SCAN_eV": 0.23, "of_which_the_change_from_the_perfect_film_eV": 0.34, "shift_with_the_hole_eV": {"r²SCAN": 0.18, "LAK": 0.2, "HSE06": 0.19}}], "other_atoms_within_4_Å": {"columns": "the atom (and its neighbours), its distance from the defect in Å, its initial-state shift in r²SCAN, and the change in that from the perfect film, in eV", "rows": ["O 100 (Ga3, was Ga4) 1.80 -0.21 0.20", "Ga 18 (4 O, was 5 O) 1.98 0.26 0.19", "Ga 64 (5 O, was 6 O) 2.09 -0.06 0.08", "O 106 (Ga3) 2.32 0.13 0.46", "O 81 (Ga3) 2.42 0.35 0.47", "Ga 10 (4 O, was 5 O) 2.49 0.15 0.25", "O 95 (Ga3) 2.54 0.34 0.39", "O 121 (Ga3) 2.84 -0.03 0.21", "O 139 (Ga3, was Ga4) 2.90 -0.40 -0.43", "O 172 (Ga3) 2.99 0.04 0.06", "Ga 17 (4 O) 3.06 -0.41 -0.22", "O 101 (Ga3) 3.11 -0.15 0.19", "Ga 53 (5 O, was 4 O) 3.11 -0.30 -0.26", "O 140 (Ga3) 3.17 -0.04 -0.48", "Ga 38 (5 O) 3.19 0.11 0.10", "O 163 (Ga3) 3.48 0.63 0.54", "Ga 12 (4 O) 3.51 0.17 0.24", "O 102 (Ga3) 3.80 0.38 0.36"]}, "initial-state_shifts_in_r²SCAN_of_the_cell's_107_O": {"mean_change_from_the_perfect_film_of_the_12_within_4_Å_eV": 0.22, "greatest_eV": {"here": 0.94, "at_the_same_sites_in_the_perfect_film": 0.86}, "number_over_+0.8_eV": {"here": 1, "at_the_same_sites_in_the_perfect_film": 2}}, "rough_addition_to_the_shifts_beside_the_defect_if_it_were_alone,_with_no_background_or_free_carriers,_as_a_point_charge_in_the_film's_calculated_static_permittivity_eV": 0.47, "mean_seconds_for_one_hole_on_16_vCPUs,_with_the_last_two_starting_from_r²SCAN's_orbitals": {"the start in PBEsol": 294, "r²SCAN": 380, "LAK": 392, "HSE06": 2750}, "run_times": ["r²SCAN ground state, with core levels and field gradients, in VASP, 2 runs (179 to 180 atoms): 594 to 624 s each on 16 vCPUs (AMD EPYC, Intel Xeon).", "single points with a core hole in r²SCAN, then LAK, then HSE06, in VASP, 2 runs (179 atoms): 3,798 to 3,840 s each on 16 vCPUs (AMD EPYC).", "LAK ground state, with core levels and field gradients, in VASP (179 atoms): 707 s on 16 vCPUs (Intel Xeon).", "HSE06 ground state, with core levels and field gradients, in VASP (179 atoms): 3,094 s on 16 vCPUs (AMD EPYC)."]}